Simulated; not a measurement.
{"formula": "CsRb2Pb2Br7", "space_group": "C2/m", "property": "effective masses", "method": {"name": "r²SCAN+rVV10 without spin–orbit coupling or phonons, as the bare bands' conductivity masses, averaged over each edge's carriers at 300 K", "program": "The DFT code and BoltzTraP2 26.3.1", "known_error": "Without spin–orbit coupling, masses in compounds of Tl, Pb, Bi, Po or At can be far off, and in our tests on two lead chalcogenides were about four times the measured ones or more."}, "notes": ["A carrier's mass is the harmonic mean over directions.", "The distance to the next band is the least at one k-point, among the states within 0.1 eV of the edge.", "Spin–orbit coupling on its heavy atoms can change the masses markedly.", "Coordinates of k are in the reciprocal axes of the conventional cell.", "The remaining notes are on the crystal's structure and ground state.", "Without spin–orbit coupling, the gap in r²SCAN+rVV10 of a halide of Tl or Pb is typically about 10% too narrow.", "With spin–orbit coupling a gap in r²SCAN+rVV10 is usually too narrow, so it needn't be nearer the real one than the gap without."], "values": {"electron_mass_mₑ": 0.33, "electron_masses_by_direction_mₑ": {"along a": 0.22, "along b": 0.23, "normal to the ab plane": 14}, "electron_density_of_states_mass_mₑ": 0.94, "effective_density_of_conduction_states_at_300_K_per_cm3": 2.3e+19, "conduction_bottom_at": "zone-boundary point k = (1, 0, −0.5)", "distance_to_the_next_conduction_band_eV": 0.0, "hole_mass_mₑ": 0.34, "hole_masses_by_direction_mₑ": {"along a": 0.23, "along b": 0.23, "normal to the ab plane": 39}, "hole_density_of_states_mass_mₑ": 0.63, "effective_density_of_valence_states_at_300_K_per_cm3": 1.3e+19, "valence_top_at": "zone-boundary point k = (0, 1, 0)", "distance_to_the_next_valence_band_eV": 0.29}, "structure": {"cell": {"a": 8.324, "b": 8.286, "c": 14.802, "beta": 105.02}, "sites": [["Cs", "2a", 0, 0, 0], ["Rb", "4i", 0.1355, 0, 0.3551], ["Pb", "4i", 0.4057, 0, 0.7897], ["Br", "2b", 0, 0.5, 0], ["Br", "4i", 0.2737, 0, 0.5871], ["Br", "8j", 0.1689, 0.2562, 0.8019]], "relaxed_in": "r²SCAN+rVV10", "starting_structure": "a calculated one from the Alexandria database"}, "ground_state": {"method": "r²SCAN+rVV10", "program": "dft", "energy_above_hull_meV_per_atom": 53, "magnetic_order": "none"}, "notes_on_the_results": {"notes": ["The conduction band comes within 0.02 eV of its bottom at the zone-boundary point k = (0, 1, 0) too."]}, "run_times": {"this_property": ["r²SCAN+rVV10 single point with band energies, 6 runs (12 atoms, 24 k-points): from 5 s (bands at 39 k-points) to 30 s (bands at 134 k-points) on 16 vCPUs, summing to 82 s.", "BoltzTraP2, band interpolation and Boltzmann transport (12 atoms, 6 bands, 668 irreducible k-points): 16 s on 4 vCPUs (Intel Xeon).", "Together these used 23 vCPU-minutes."]}}